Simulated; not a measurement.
{"formula": "Ca3PdSn3Bi2", "space_group": "P-62m", "property": "Bader charges", "method": {"name": "r²SCAN+rVV10, with Bader's analysis of the density", "program": "our DFT code", "known_error": "In our tests on over 100 crystals, our DFT code's and VASP's mean charges of an element differed by 0.01 e in the median, and by about 0.3 e at most, in perchlorates, where our DFT code's match a calculation with all the electrons."}, "notes": ["A Bader charge is not an oxidation state: in a salt it's usually smaller, and in an alloy it also counts how the atoms share the space.", "Our own script averages the atoms' charges, and gives any maximum of the density on a bond between two like atoms of a non-metal or metalloid to those atoms.", "Electrons between the atoms, as in an electride, count as an atom's unless the density has a maximum there.", "The values leave out spin–orbit coupling."], "structure": {"cell": {"a": 8.045, "c": 4.402}, "sites": [["Ca", "3f", 0.3852, 0, 0], ["Pd", "1a", 0, 0, 0], ["Sn", "3g", 0.7758, 0, 0.5], ["Bi", "2d", "1/3", "2/3", 0.5]], "relaxed_in": "r²SCAN+rVV10", "starting_structure": "a calculated one from the Alexandria database"}, "values": {"mean_charges_e": {"Ca": 1.39, "Pd": -0.97, "Sn": -0.28, "Bi": -1.19}, "mean_basin_volumes_Å3": {"Ca": 15.4, "Pd": 23.6, "Sn": 30.7, "Bi": 42.4}}, "ground_state": {"method": "r²SCAN+rVV10", "program": "our DFT code", "energy_above_hull_meV_per_atom": 57, "magnetic_order": "none"}, "run_times": {"this_property": ["Our DFT code, r²SCAN+rVV10 single point with Bader charges (9 atoms, 396 k-points): 42 s on 4 vCPUs (AMD EPYC)."]}}